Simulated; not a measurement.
{"fragment": "Hf(CpH)Cl2", "formula": "HfC5H6Cl2", "abbreviations": {"CpH": "cyclopentadiene, C5H6"}, "face": "HfN(100)", "about": "Part of a network of reactions for the thermal atomic layer deposition of HfN on itself. The slab was cut from the crystal at rev-vdW-DF2's lattice (a = 4.529 Å), and is 6.9 Å thick, with its lowest 50% of atoms held and Hf and N outermost. In rev-vdW-DF2 it had the lowest surface energy of 6 endings with the film's own formula, of 6 low-index faces that aren't polar, each in its smallest cell. In rev-vdW-DF2's tests of this slab with Cl, CO and an adatom, a finer k-mesh than the energies' moved an energy of adsorption by up to 0.02 eV (1.1%), a wider cell (where the site was the same) by 0.01 eV (0.6%), and more held layers by 0.07 eV (3.0%), where the percentages are of those energies' mean size. Its low work function can bring the program's warning of density in the vacuum, but 7.5 Å more vacuum moved the energies of NH₃, NH₂ and Br by at most 0.001 eV (0.1% of their binding). Vibrations are taken on a rigid slab, so by the reduced mass the stretch of a bond to one of its N, other than H's, can be a quarter or more too low.", "method": "Plane-wave PAW DFT. rev-vdW-DF2 made the structures and vibrations, from starts that learned potentials proposed, and r²SCAN+rVV10, optB88-vdW and RPBE are single points on those structures. optB88-vdW is close kin to rev-vdW-DF2, so their agreement shows little, and RPBE has no dispersion, so it binds large fragments too weakly. A star marks what is adsorbed. Each fragment is alone in its cell on a clean face, where a film that grows is crowded and rough. Energies are electronic, with no zero-point energy unless they say so. The slab is Hf40N40, with its lowest 40 atoms held, in a cell of 1.03 nm² by 25 Å, with a dipole correction. Its k-mesh is 2×2 shifted for structures and 3×3 for energies, which are extrapolated from a Gaussian smearing of 0.2 eV. Each energy had a search for lower electronic states. rev-vdW-DF2's also tested for a magnet, and the other methods have spin only where it found one. Free molecules and solids were relaxed in rev-vdW-DF2 too, in cells and meshes of their own, and each method has one cutoff for them and the slab. Atoms count as bonded within 1.22 times the sum of their covalent radii plus 0.1 Å, and hollows of different stacking aren't told apart. Wavenumbers are with the slab held still, so by the reduced mass the stretch of a bond to one of its atoms is too low, by up to about half where that atom is much the lighter.", "search": "The learned potential PET-MAD relaxed 112 starts, which were made by docking it at random sites. It then tried 96 changes to the lowest. Another learned potential relaxed 144 more starts. DFT relaxed 4 of the proposed structures.", "known_errors": ["Against 9 binding energies of H, O and small molecules on Ru, Rh and Ir, derived from measurements, the mean absolute error was 0.33 eV (29% of the mean size) in rev-vdW-DF2, 0.49 (43%) in r²SCAN+rVV10, 0.33 (29%) in optB88-vdW and 0.29 (25%) in RPBE. In rev-vdW-DF2, all of them were too strong. RPBE's error is mostly that of NH₃ and two alkanes, which it binds too weakly or not at all. In rev-vdW-DF2, 7 differences between them of over 0.2 eV (0.61 on average) were 25% off, and 100% had the right sign. So rev-vdW-DF2 missed our pass mark (0.2 eV and 25%, with differences under 50% off and 85% right in sign). Trends between faces are barely tested. No measured case had a halogen, a precursor or a large ligand, or was on Mo or a compound.", "In all 26 whole reactions that were checked against tabulated enthalpies (of metal halides, carbonyls and RuO₄), all four methods put the way from the gaseous precursor to the film too far uphill, by a mean 1.6 to 1.9 eV a molecule (47% to 57% of the mean size). Their spread doesn't show this error, and how it's shared among the steps is unknown.", "A random 75 early fragments were searched again, about three times as hard and from another seed. In rev-vdW-DF2 that found a state over 0.1 eV lower (3% of a mean formation energy) in 6 of them, by at most 0.8 eV. The larger ones among them had had about 50 to 65 starts on PET-MAD, where later ones have 112."], "first_starts_that_became_something_else_on_PET-MAD": {"HfH(cyclo[CCHCH2CHCH])Cl2*": 2, "HfH(cyclo[CCH2CHCHCH])Cl2*": 1}, "formation_energy_eV": {"reaction": "Hf(solid) + 5 CH4(g) + 2 HCl(g) → Hf(CpH)Cl2* + 8 H2(g)", "rev-vdW-DF2": -0.52, "r²SCAN+rVV10": -0.57, "optB88-vdW": -0.85, "RPBE": 1.93, "range": "2.78 eV, 287% of their mean size (0.33 eV without RPBE)", "signs": "differ, but only by RPBE's"}, "in_rev-vdW-DF2": {"bonded": "Hf to 4 Hf and 1 N; C to 1 Hf (×2); Cl to 1 Hf (×2)", "bonds_to_the_slab_Å": {"Hf1–N(s)": [2.15], "Hf1–Hf(s)": [3.11, 3.12, 3.18, 3.18], "C2–Hf(s)": [2.82], "C11–Hf(s)": [2.57], "Cl13–Hf(s)": [2.62], "Cl14–Hf(s)": [2.63]}, "own_bonds_Å": {"Hf1–C2": 2.25, "Hf1–C4": 2.45, "C2–C4": 1.46, "Hf1–C6": 2.6, "C4–C6": 1.38, "C6–C8": 1.52, "Hf1–C11": 2.29, "C2–C11": 1.56, "C8–C11": 1.55, "Hf1–Cl13": 2.51, "Hf1–Cl14": 2.52}, "bader_charge_e": -0.79, "bader_charges_e": {"Hf1": 1.8, "C2": -0.42, "C4": -0.14, "C6": -0.17, "C8": 0.05, "C11": -0.49, "Cl13": -0.71, "Cl14": -0.72}, "work_function_eV": {"clean": 2.87, "with_it": 3.31}, "d_band_centre_of_the_bonded_atoms_when_clean_eV": 1.44, "largest_move_of_a_slab_atom_Å": 0.16, "wavenumbers_cm-1": "55 68 71 83 97 131 141 157 181 184 196 252 264 275 358 435 546 651 691 702 775 822 878 884 928 958 998 1015 1074 1092 1128 1161 1252 1320 1439 1469 2800 2900 2936 2957 3083 3108", "poses_and_their_eV_above_it_on_the_structures_mesh": [["Hf to 4 Hf and 1 N; C to 1 Hf (×2); Cl to 1 Hf (×2)", 0.0], ["Hf to 4 Hf and 1 N; Cl to 1 Hf (×2)", 0.11], ["Hf to 4 Hf and 1 N; C to 1 Hf; Cl to 1 Hf (×2)", 0.12], ["Hf to 4 Hf and 1 N; C to 1 Hf (×2); Cl to 1 Hf (×2)", 0.54]], "structure_Å": "Hf1 0.00 0.00 2.12; C2 -1.80 -1.26 2.60; H3 -2.46 -2.10 2.32; C4 -1.11 -1.29 3.88; H5 -0.57 -2.15 4.26; C6 -1.10 -0.03 4.48; H7 -0.58 0.20 5.40; C8 -2.17 0.85 3.86; H9 -1.89 1.92 3.83; H10 -3.12 0.78 4.44; C11 -2.26 0.22 2.45; H12 -3.27 0.29 2.02; Cl13 0.92 2.29 2.57; Cl14 2.11 -1.29 2.58; Hf(s) 0.95 2.06 -0.03; Hf(s) 1.98 -1.04 -0.04; Hf(s) -2.15 1.02 0.01; Hf(s) -1.13 -2.06 -0.02; N(s) -0.08 0.00 -0.03"}, "run_times": ["a search for a fragment's poses with the learned potential PET-MAD (94 atoms): 604 s on 16 vCPUs (AMD EPYC).", "relaxations with a learned potential, and not DFT (94 atoms): 24 s on one shared H100.", "rev-vdW-DF2 relaxation of a slab, 5 runs (80 to 94 atoms): 41 to 731 s each on 16 vCPUs (AMD EPYC, Intel Xeon).", "rev-vdW-DF2 single point on a slab, with a search for lower electronic states, 3 runs (80 to 94 atoms): 50 to 641 s each on 16 vCPUs (AMD EPYC, Intel Xeon).", "r²SCAN+rVV10 single point on a slab, with a search for lower electronic states, 2 runs (80 to 94 atoms): 185 to 201 s each on 16 vCPUs (AMD EPYC).", "optB88-vdW single point on a slab, with a search for lower electronic states, 2 runs (80 to 94 atoms): 68 to 267 s each on 16 vCPUs (AMD EPYC, Intel Xeon).", "RPBE single point on a slab, with a search for lower electronic states, 2 runs (80 to 94 atoms): 60 to 71 s each on 16 vCPUs (AMD EPYC, Intel Xeon).", "rev-vdW-DF2 force constants of an adsorbate by finite differences in the DFT code, 3 runs (94 atoms): 386 to 1,019 s each on 16 vCPUs (AMD EPYC, Intel Xeon)."]}